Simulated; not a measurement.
{"formula": "TlHgAsS3", "space_group": "Cmce", "property": "Bader charges", "method": {"name": "r²SCAN+rVV10, with Bader's analysis of the density", "program": "our DFT code", "known_error": "In our tests on over 100 crystals, our DFT code's and VASP's mean charges of an element differed by 0.01 e in the median, and by about 0.3 e at most, in perchlorates, where our DFT code's match a calculation with all the electrons."}, "notes": ["A Bader charge is not an oxidation state: in a salt it's usually smaller, and in an alloy it also counts how the atoms share the space.", "Our own script averages the atoms' charges, and gives any maximum of the density on a bond between two like atoms of a non-metal or metalloid to those atoms.", "The values leave out spin–orbit coupling.", "The remaining notes are on the crystal's structure and ground state.", "The gap in r²SCAN+rVV10 is typically 20 to 30% too narrow, by our tests."], "caution": "The crystal's structure or ground state is in some doubt; see the notes after the results.", "structure": {"cell": {"a": 8.156, "b": 9.096, "c": 16.223}, "sites": [["Tl", "8f", 0, 0.1627, 0.0498], ["Hg", "8e", 0.25, 0.3313, 0.25], ["As", "8f", 0, 0.0768, 0.3917], ["S", "8f", 0, 0.1403, 0.2591], ["S", "16g", 0.2191, 0.0774, 0.606]], "relaxed_in": "r²SCAN+rVV10", "starting_structure": "a measured one from the Crystallography Open Database"}, "values": {"mean_charges_e": {"Tl": 0.63, "Hg": 0.6, "As": 0.82, "S": -0.68}, "mean_basin_volumes_Å3": {"Tl": 28.6, "Hg": 22.8, "As": 20.5, "S": 26.2}}, "ground_state": {"method": "r²SCAN+rVV10", "program": "our DFT code", "energy_above_hull_meV_per_atom": 1, "magnetic_order": "none"}, "notes_on_the_results": {"notes": ["The remaining notes are on the crystal's structure and ground state.", "Learned potentials relaxed some other structures of this formula and put them higher, and DFT didn't calculate them, so one may still be lower."]}, "run_times": {"this_property": ["Our DFT code, r²SCAN+rVV10 single point with Bader charges (24 atoms, 64 k-points): 18 s on 16 vCPUs (AMD EPYC)."]}}